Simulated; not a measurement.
{"formula": "Cu2ZnO4", "space_group": "I4_1/amd", "property": "Bader charges", "method": {"name": "r²SCAN, with Bader's analysis of the density", "program": "our DFT code", "known_error": "In our tests on over 100 crystals, our DFT code's and VASP's mean charges of an element differed by 0.01 e in the median, and by about 0.3 e at most, in perchlorates, where our DFT code's match a calculation with all the electrons."}, "notes": ["A Bader charge is not an oxidation state: in a salt it's usually smaller, and in an alloy it also counts how the atoms share the space.", "Our own script averages the atoms' charges, and gives any maximum of the density on a bond between two like atoms of a non-metal or metalloid to those atoms.", "The remaining notes are on the crystal's structure and ground state.", "The gap of an oxide of Zn, Cd, In or tetravalent Sn in r²SCAN is often half the real one."], "values": {"mean_charges_e": {"Cu": 1.34, "Zn": 1.38, "O": -1.01}, "mean_basin_volumes_Å3": {"Cu": 8.6, "Zn": 10.7, "O": 12.1}}, "structure": {"origin_choice": 2, "cell": {"a": 5.405, "c": 10.469}, "sites": [["Cu", "8c", 0, 0, 0], ["Zn", "4b", 0, 0.25, 0.375], ["O", "16h", 0, 0.0223, 0.7486]], "relaxed_in": "r²SCAN", "starting_structure": "a calculated one from the Materials Project"}, "ground_state": {"method": "r²SCAN", "program": "our DFT code", "energy_above_hull_meV_per_atom": 36, "magnetic_order": "none"}, "notes_on_the_results": {"notes": ["The remaining notes are on the crystal's structure and ground state.", "The crystal lies 36 meV per atom above another structure of this formula, one from the Materials Project in space group Fd-3m."]}, "run_times": {"this_property": ["Our DFT code, r²SCAN single point with Bader charges (14 atoms, 245 k-points): 14 s on 4 vCPUs (AMD EPYC)."]}}